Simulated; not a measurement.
{"formula": "CuZn5", "space_group": "Amm2", "property": "optical response and colour of a metal", "method": {"name": "r²SCAN", "program": "dft", "known_error": "In our tests on 21 metals, its reflectance near 633 nm missed the measured one by 4 percentage points in the median, but by 19 to 28 in copper, TiN and AuAl₂, and in an earlier test by 38 in VN."}, "notes": ["The spectrum is that of independent particles, without local fields or spin–orbit coupling. The free electrons' damping isn't calculated, but taken as 0.1 eV. The transitions between bands are smeared by 0.1 eV, and their lifetimes, which would smooth peaks and dips, are left out.", "A reflectance is a flat surface's at normal incidence, and the colour is that of its mirror reflection in daylight. They and ε are means over polarisations. The film is free-standing and has that mean ε, and the sunlight is AM1.5G. The sphere is far smaller than the wavelength, and a value for a range is a mean over photon energy.", "The lowest plasmon is taken as the first energy at which ε₁ rises through zero with an ε₂ under 2, or under 5 if that zero is sharp. The strongest peak of energy loss can lie far higher. Over 8 eV ε₁ often grazes zero, so the plasmon can be many eV wide, and another zero could have counted. Its energy hasn't been tested against measurement."], "caution": "The crystal's structure or ground state is in some doubt; see the notes after the results.", "values": {"unscreened_plasma_energy_of_free_electrons_eV": 8.26, "least_unscreened_plasma_energy_over_polarisations_eV": 8.16, "polarisation_of_plasmon_and_onset": "none, as they are those of the mean ε", "lowest_plasmon_eV": 12.42, "interband_onset_eV": null, "reflectance_percent": {"450 nm": 75, "550 nm": 69, "633 nm": 67, "650 nm": 66}, "permittivity_at_633_nm": {"ε1": -3.0, "ε2": 45}, "interband_ε2": {"0.5 eV": 59, "0.75 eV": 18, "1 eV": 7.1, "1.25 eV": 5.8, "1.5 eV": 14, "2 eV": 44, "3 eV": 18, "5 eV": 3.5}, "plasmonic_quality_−ε1/ε2_at_633_nm": 0.07, "colour_CIELAB": {"L*": 87, "a*": 0, "b*": -4, "C*": 4}, "sunlight_absorbed_by_an_opaque_piece_percent": 27, "daylight_through_a_10_nm_film_percent": 9, "width_of_hyperbolic_range_eV": 0.0, "absorption_of_a_small_sphere_in_water_um2_per_um3": {"400 to 700 nm": 6.6, "700 to 1350 nm": 4.7}, "mean_interband_ε2_from_800_to_2500_nm": 16}, "structure": {"cell": {"a": 4.222, "b": 2.732, "c": 13.994}, "sites": [["Cu", "2a", 0, 0, 0], ["Zn", "2a", 0, 0, 0.3382], ["Zn", "2a", 0, 0, 0.6621], ["Zn", "2b", 0.5, 0, 0.2227], ["Zn", "2b", 0.5, 0, 0.5525], ["Zn", "2b", 0.5, 0, 0.8913]], "relaxed_in": "r²SCAN", "starting_structure": "a calculated one from the Alexandria database"}, "ground_state": {"method": "r²SCAN", "program": "dft", "energy_above_hull_meV_per_atom": 7, "magnetic_order": "none"}, "notes_on_the_results": {"notes": ["The free electrons' plasma energy is 8.26 eV (8.3 along a, 8.2 along b and 8.3 along c). The mean ε₁ first rises through zero at 1.45 eV, but with an ε₂ of 13 that is too damped to count as a plasmon. The lowest zero that is sharp, or has little loss, is the plasmon at 12.42 eV.", "Up to 8 eV, the mean ε₂ of the transitions between bands has a local peak of 44 at 2.0 eV. It is already over 1 at 0.3 eV, the lowest energy that is looked at, so no onset is given. A clear window, in which it stays under 1 just above the plasmon, is looked for only where the plasmon lies under 5 eV.", "At 633 nm, by axis, ε is −3.9 + 45i along a, −6.1 + 46i along b and 1.1 + 45i along c. Depending on the polarisation, it reflects 67% along a, 68% along b and 65% along c, a contrast of 3 points.", "Between 0.5 and 5 eV, a small sphere of it in water absorbs with its most prominent peak at 1.41 eV, where its cross-section for each volume is 12 μm² per μm³ and ε is −3.2 + 8.5i for the polarisation that absorbs most. By 5 eV that cross-section has risen further, to 80. The sphere's plasmon needs ε₁ near −3.5 and a small ε₂.", "From 1.39 eV to 1.51 eV, ε₁ is negative for one polarisation and positive for another, and that is the widest of several such stretches. But to count as hyperbolic it has to be larger in size than ε₂ in both, and no such range is 0.05 eV wide. Within that stretch it comes nearest at 1.47 eV, where ε is 6.4 + 21i along a, 4.6 + 12i along b and −4.5 + 9.9i along c.", "The remaining notes are on the crystal's structure and ground state.", "Another structure of this formula, one from OQMD in space group P-62m, lies 7 meV per atom below the crystal."]}, "run_times": {"this_property": ["r²SCAN single point with independent-particle optics (6 atoms, 800 k-points, 400-point k-mesh for the optics, 66 bands, k·p interpolation between the k-points): 2.0 min on 4 vCPUs (Intel Xeon)."]}}